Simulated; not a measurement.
{"formula": "Y6GaAs2Se3", "space_group": "C2/m", "property": "electric field gradients and quadrupole couplings", "method": {"name": "r²SCAN", "program": "dft", "known_error": "In our tests on 74 crystals, 83 quadrupole couplings of various elements lay typically 10% from the measured ones, and within 25% four times in five, though small ones can be far off."}, "notes": ["The gradients are for atoms at rest. Vzz is the tensor's principal value of largest size. A coupling is the size of eQVzz/h, for the isotope's tabulated quadrupole moment Q (Stone, IAEA, INDC(NDS)-0833, 2021). A site's number counts its element's sites in the structure's order."], "caution": "Some of these results are doubtful; see the notes after them.", "values": {"sites": {"Y1": {"Vzz_1e21_V_per_m2": -2.96, "asymmetry": 0.11}, "Y2": {"Vzz_1e21_V_per_m2": 0.55, "asymmetry": 0.26}, "Y3": {"Vzz_1e21_V_per_m2": 2.86, "asymmetry": 0.01}, "Ga": {"Vzz_1e21_V_per_m2": 5.8, "asymmetry": 0.14, "isotope": "69Ga", "quadrupole_coupling_size_MHz": 24.0, "highest_NQR_line_MHz": 12.0}, "As": {"Vzz_1e21_V_per_m2": 1.59, "asymmetry": 0.15, "Vzz_axis": "at 54° to its shortest bond (to Y)", "isotope": "75As", "quadrupole_coupling_size_MHz": 11.9, "highest_NQR_line_MHz": 6.0}, "Se1": {"Vzz_1e21_V_per_m2": -2.88, "asymmetry": 0.21}, "Se2": {"Vzz_1e21_V_per_m2": 1.39, "asymmetry": 0.98}}}, "structure": {"cell": {"a": 18.013, "b": 4.067, "c": 8.312, "beta": 103.58}, "sites": [["Y", "4i", 0.1621, 0, 0.088], ["Y", "4i", 0.1697, 0, 0.576], ["Y", "4i", 0.4984, 0, 0.7554], ["Ga", "2a", 0, 0, 0], ["As", "4i", 0.3326, 0, 0.6648], ["Se", "2c", 0, 0, 0.5], ["Se", "4i", 0.3309, 0, 0.1682]], "relaxed_in": "r²SCAN", "starting_structure": "a calculated one from the Alexandria database"}, "ground_state": {"method": "r²SCAN", "program": "dft", "energy_above_hull_meV_per_atom": 16, "magnetic_order": "none"}, "notes_on_the_results": {"notes": ["By Löwdin's projections, As's p orbital along the axis of Vzz holds 1.37 electrons, and the two across it 1.35 each on average. These counts move charge from anions to cations, so they compare only between sites with like neighbours, and to about 0.03 electron. In our tests an imbalance of under 0.2 electron followed the gradient poorly.", "At Y1, Y2, Y3, Ga, Se1 and Se2, a coarser mesh of k-points may change the gradient by up to a quarter, or by 0.04 × 10²¹ V/m² where it is small.", "Where the asymmetry is near 1, Vzz's sign and axis say little."]}, "run_times": {"this_property": ["r²SCAN single point with electric field gradients, 2 runs (12 atoms): 14 s (288 k-points) and 30 s (756 k-points) on 16 vCPUs (AMD EPYC).", "r²SCAN single point (12 atoms, 288 k-points): 22 s on 16 vCPUs (AMD EPYC).", "Together these used 18 vCPU-minutes."]}}